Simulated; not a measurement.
{"formula": "Co2TiGa", "space_group": "Fm-3m", "property": "an error bar on a formation energy", "method": {"name": "BEEF-vdW's ensemble, starting from the crystal as relaxed in r²SCAN", "program": "VASP 6.6.1", "settings": {"compare": "elements"}, "run_in": "BEEF-vdW", "as_run": ["Energies in BEEF-vdW, by VASP. Each spread is one standard deviation over its ensemble of functionals, with the structures and densities held.", "The crystal was relaxed again in BEEF-vdW, from its ground state's magnetic order, and its volume grew by 2.3%."], "by_quantity": ["formation energy: BEEF-vdW, with its ensemble's spread"], "in_general": "The crystal, its elements and competing phases are relaxed in BEEF-vdW, a trained functional with an ensemble of variants (Wellendorff et al., 2012). Of our 124 nonmagnetic compounds, 65% had a measured enthalpy within one spread. BEEF-vdW's formation enthalpies were 0.18 eV per atom too shallow for insulators, 0.12 for carbides, nitrides and borides, and about right for intermetallics. The spread misses errors that all variants share, as in NiO. VASP gives the energies, their parts, forces and stresses, and ASE makes the ensemble's members from the parts. Our own scripts step the structures to their minima, take differences between phases, and work out the members' spread and shares."}, "notes": ["Energies in BEEF-vdW, by VASP. Each spread is one standard deviation over its ensemble of functionals, with the structures and densities held.", "It wasn't set against any competing phase.", "All the ensemble's functionals are GGAs, so its spread leaves out what a U or exact exchange would do to d or f electrons with moments. Our 124 test compounds had no moments."], "structure": {"cell": {"a": 5.817}, "sites": [["Co", "8c", 0.25, 0.25, 0.25], ["Ti", "4a", 0, 0, 0], ["Ga", "4b", 0.5, 0.5, 0.5]], "relaxed_in": "r²SCAN", "starting_structure": "a measured one from the Crystallography Open Database"}, "values": {"formation_energy_in_BEEF-vdW_in_eV_per_atom": -0.481, "spread_of_the_formation_energy_over_BEEF-vdW's_ensemble_in_eV_per_atom": 0.051}, "notes_on_the_results": {"notes": ["The crystal was relaxed again in BEEF-vdW, from its ground state's magnetic order, and its volume grew by 2.3%.", "Formation energy: −0.481 eV per atom, with a spread of 0.051, from ferromagnetic hcp Co (space group P6_3/mmc), hcp Ti (space group P6_3/mmc) and α-Ga (space group Cmce)."], "on_the_method": {"uncertainty_of_the_calculation": {"formation energy": "0.05 eV per atom"}}}, "run_times": {"this_calculation": ["VASP, BEEF-vdW single point, 2 runs (8 atoms, spin-polarised): 56 s (54 k-points, light settings) and 4.2 min (490 k-points) on 16 vCPUs.", "The learned potential PET-OMat, finite-difference Hessian to precondition DFT's relaxation, 2 runs (8 atoms): 8 s each on 4 vCPUs (AMD EPYC).", "VASP, BEEF-vdW relaxation, 2 runs (8 atoms, spin-polarised, 3 steps): 4.8 min (192 k-points) and 15 min (490 k-points) on 16 vCPUs.", "VASP, BEEF-vdW single point with its error ensemble, 4 runs: from 30 s (2 atoms, 3,888 k-points) to 4.6 min (8 atoms, 490 k-points, spin-polarised) on 16 vCPUs, summing to 8.7 min.", "Together these used 8.9 vCPU-hours."]}}